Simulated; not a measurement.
{"formula": "NH4TiOF3", "space_group": "Pma2", "property": "second-order optical susceptibility", "method": {"name": "r²SCAN perturbation theory to third order, for the electrons at low frequency with the ions held, on the structure from r²SCAN+rVV10", "program": "The DFT code, with our own scripts for the figures over directions", "known_error": "In our tests on 17 crystals with gaps over 1.5 eV in r²SCAN, a main entry was typically 15% from the one measured with infrared light and at worst 3 times it, in NaNO₂, and small entries were far rougher."}, "notes": ["The response has local fields but no excitons, and keeps r²SCAN's own gap, which is about 3.4 eV on its k-mesh, though a mesh can miss the band edges.", "d is half of χ⁽²⁾, in Voigt's notation with x, y and z along a, b and c. Symmetry, and Kleinman's at low frequency, gives the entries that aren't listed, and all change sign in the inverted crystal.", "A powder's d is Kurtz and Perry's root mean square over orientations, which ignores phase matching. The largest d is a size, without its sign.", "Miller's ratio is the powder's d over the cube of the mean linear susceptibility.", "The groups that contain hydrogen are held in one orientation here. In a real crystal such groups often turn or are disordered, which can average their share of the effect away.", "The remaining notes are on the crystal's structure and ground state.", "In a wide-gap oxide of Ti, V, Nb, Ta, Mo or W, the gap in r²SCAN+rVV10 is typically 0 to 15% below the measured edge of absorption, by our tests."], "caution": "Some of these results are doubtful; see the notes after them.", "values": {"powder_d_pm_per_V": 2.06, "largest_d_with_pump_and_harmonic_polarised_alike_pm_per_V": 3.6, "light_polarised_for_that_d": "at θ = 57° from z and φ = 0° from x", "d_pm_per_V": {"d31": -3.28, "d33": 1.03, "d32": 0.3}, "refractive_indices_for_light_polarised": {"along a": 2.07, "along b": 1.628, "along c": 1.614}, "miller_ratio_pm_per_V": 0.198}, "structure": {"cell": {"a": 7.245, "b": 6.237, "c": 3.904}, "sites": [["N", "2c", 0.25, 0.4238, 0], ["H", "2c", 0.25, 0.291, 0.1622], ["H", "2c", 0.25, 0.5604, 0.1455], ["H", "4d", 0.1369, 0.4195, 0.8425], ["Ti", "2a", 0, 0, 0.4992], ["O", "2c", 0.25, 0.07, 0.4602], ["F", "2a", 0, 0, 0.9923], ["F", "4d", 0.0534, 0.705, 0.52]], "relaxed_in": "r²SCAN+rVV10", "starting_structure": "a calculated one from the Open Quantum Materials Database"}, "ground_state": {"method": "r²SCAN+rVV10", "program": "dft", "energy_above_hull_meV_per_atom": 44, "magnetic_order": "none"}, "notes_on_the_results": {"notes": ["A vibration at Γ is imaginary, at 214i cm⁻¹, so in r²SCAN+rVV10 the crystal would distort, unless zero-point motion or heat holds it. The values are for the structure as it stands."]}, "run_times": {"this_property": ["r²SCAN DFPT Raman tensors and χ⁽²⁾ with their ground state (20 atoms, 36 k-points, 140-point k-mesh for the density and further k-points of its own for the field's response): 2.3 min on 16 vCPUs (AMD EPYC)."]}}